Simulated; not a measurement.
{"formula": "GeSi3O8", "space_group": "P3_221", "property": "electric field gradients and quadrupole couplings", "method": {"name": "r²SCAN", "program": "dft", "known_error": "In our tests on 74 crystals, 83 quadrupole couplings of various elements lay typically 10% from the measured ones, and within 25% four times in five, though small ones can be far off."}, "notes": ["The gradients are for atoms at rest. Vzz is the tensor's principal value of largest size. A coupling is the size of eQVzz/h, for the isotope's tabulated quadrupole moment Q (Stone, IAEA, INDC(NDS)-0833, 2021). A site's number counts its element's sites in the structure's order.", "The remaining notes are on the crystal's structure and ground state.", "The gap in r²SCAN is typically 20 to 30% too narrow, by our tests."], "structure": {"cell": {"a": 9.877, "c": 5.465}, "sites": [["Ge", "3a", 0.2359, 0, "2/3"], ["Si", "3a", 0.7296, 0, "2/3"], ["Si", "6c", 0.232, 0.5026, 0.6811], ["O", "6c", 0.0582, 0.8527, 0.5585], ["O", "6c", 0.0658, 0.3701, 0.5717], ["O", "6c", 0.1408, 0.7072, 0.2306], ["O", "6c", 0.2095, 0.6407, 0.7957]], "relaxed_in": "r²SCAN", "starting_structure": "an ordered model of a disordered alloy, made by putting other elements into a structure from the Materials Project or the Crystallography Open Database and relaxing it with the learned potential PET-OMat"}, "values": {"sites": {"Ge": {"Vzz_1e21_V_per_m2": 1.42, "asymmetry": 0.54, "isotope": "73Ge", "quadrupole_coupling_size_MHz": 6.75, "highest_NQR_line_MHz": 1.1}, "Si1": {"Vzz_1e21_V_per_m2": 0.93, "asymmetry": 0.46}, "Si2": {"Vzz_1e21_V_per_m2": 0.65, "asymmetry": 0.68}, "O1": {"Vzz_1e21_V_per_m2": 11.1, "asymmetry": 0.34, "Vzz_axis": "at 30° to its shortest bond (to Si)", "isotope": "17O", "quadrupole_coupling_size_MHz": 6.85, "highest_NQR_line_MHz": 2.01}, "O2": {"Vzz_1e21_V_per_m2": 11.3, "asymmetry": 0.31, "Vzz_axis": "at 28° to its shortest bond (to Si)", "isotope": "17O", "quadrupole_coupling_size_MHz": 7.0, "highest_NQR_line_MHz": 2.06}, "O3": {"Vzz_1e21_V_per_m2": 9.04, "asymmetry": 0.23, "Vzz_axis": "at 20° to its shortest bond (to Si)", "isotope": "17O", "quadrupole_coupling_size_MHz": 5.59, "highest_NQR_line_MHz": 1.66}, "O4": {"Vzz_1e21_V_per_m2": 9.08, "asymmetry": 0.22, "Vzz_axis": "at 19° to its shortest bond (to Si)", "isotope": "17O", "quadrupole_coupling_size_MHz": 5.62, "highest_NQR_line_MHz": 1.67}}}, "ground_state": {"method": "r²SCAN", "program": "dft", "energy_above_hull_meV_per_atom": 22, "magnetic_order": "none"}, "notes_on_the_results": {"notes": ["By Löwdin's projections, O1's p orbital along the axis of Vzz holds 1.54 electrons, and the two across it 1.81 each on average; O2's p orbital along the axis of Vzz holds 1.53 electrons, and the two across it 1.81 each on average; O4's p orbital along the axis of Vzz holds 1.59 electrons, and the two across it 1.81 each on average. These counts move charge from anions to cations, so they compare only between sites with like neighbours, and to about 0.03 electron. In our tests such counts followed large changes of a gradient, but not always those of about 10%."]}, "run_times": {"this_property": ["r²SCAN single point with electric field gradients (36 atoms, 112 k-points): 13 s on 16 vCPUs (AMD EPYC).", "r²SCAN single point (36 atoms, 112 k-points): 19 s on 16 vCPUs (AMD EPYC).", "Together these used 8.5 vCPU-minutes."]}}